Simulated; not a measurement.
{"material": "amorphous Ta₀.₆Sm₀.₄O₂.₁ on GaN", "family": "amorphous insulators on GaN and silicon carbide", "design": {"channel": "GaN", "host": "Ta", "guest": "Sm", "share": 0.4, "nitrogen": 0}, "what": "one periodic stack of amorphous Ta₀.₆Sm₀.₄O₂.₁ and GaN(0001), with two interfaces", "formula": "Ga120Sm13Ta19H18N120O76", "method": "Quenched from the melt with the learned potential PET-MAD, and partly relaxed in r²SCAN (our DFT code) with the channel's inner planes held. The barriers use this stack's line-up, HSE06 edges for the channel, and dielectric-dependent PBE0 edges for the vibrating glass. The channel is two mirrored halves, whose backs are capped with hydrogen and face each other across a gap.", "check_against_measurements": {"summary": "Barriers for holes were compared with 18 photoemission values from three groups, mostly of simple oxides on GaN. A change of insulator within one group's values was 0.63 eV off, against 1.03 eV for predicting no change, but among the metal oxides alone it was hardly better than predicting no change. Barriers for electrons failed the same check (1.6 eV off, no better than no change), and oxynitrides, the interface's own dipole and the other properties are unchecked.", "properties": {"barrier for holes": {"bar": "missed, with an error in a change of 0.63 eV, where 0.5 was allowed and predicting no change gives 1.03", "least_change_taken_as_resolved": "0.65 eV"}}, "failed": {"barrier for electrons": "an error in a change of 1.63 eV, against a bar of 0.50 and 1.60 for predicting no change"}}, "known_limit": "Against 12 measured cases on GaN and SiC, ten of this method's conduction edges were within about 0.8 eV, as often high as low. MgO's was about 3 eV too low, and that of an oxide of Al and Ti 1.5 eV too high. So a change in the barrier for electrons between insulators was no better than predicting none. Where our DFT code holds a lanthanide's 4f shell in the core, it uses pslibrary's PAW files with an added f projector. That projector was set by agreement with VASP, so a repeat in VASP isn't wholly independent.", "caveats": ["The learned potential treated Sm as Y. DFT has Sm with its 4f shell in the core, so the edges leave out any 4f levels.", "By our own rule, a cell is partly crystallised if its cations' strongest Bragg peak is over half a perfect crystal's. Glassy ones have 0.15 to 0.4 of it, and some lie between.", "The hybrid's gaps of these glasses can miss those of real films by about 2 eV either way. Silica's is 9.9 eV against a measured 8.9 (Afanas'ev and Stesmans, 2000), and MgO's barriers on GaN are 2.3 eV for holes and 0.1 for electrons, against a measured 1.2 and 2.8 (Supardan and colleagues, 2019)."], "against_photoemission": "This very pair wasn't compared. In the check's Ta₂O₅ on GaN, the insulator's conduction edge over the channel's valence edge is 0.78 eV above one group's measured value, and the barrier for holes is 0.44 eV above one group's measured value. This design may miss by another amount.", "quench_ps": 13.8, "partly_crystallised": false, "strongest_bragg_peak_of_the_cations": 0.329, "barriers_ev": {"electrons": 1.726, "holes": 0.894}, "r2scan_gap_at_one_k_point_ev": 2.262, "largest_force_left_ev_angstrom": 0.295, "structure_from_learned_potential": {"lattice_angstrom": [[9.567, 5.524, 0.0], [-9.567, 5.524, 0.0], [0.0, 0.0, 45.917]], "sites_fractional": [["Ga", 0.0029, 0.4995, 0.6106], ["Ga", 0.1692, 0.8352, 0.6133], ["Ga", 0.0026, 0.0002, 0.6109], ["Ga", 0.1685, 0.3323, 0.6092], ["Ga", 0.3364, 0.6699, 0.6108], ["Ga", 0.3351, 0.1674, 0.6118], ["Ga", 0.5019, 0.5039, 0.6124], ["Ga", 0.6671, 0.8313, 0.6092], ["Ga", 0.4986, 0.0001, 0.6126], ["Ga", 0.6692, 0.3352, 0.6108], ["Ga", 0.8378, 0.6705, 0.6116], ["Ga", 0.8373, 0.1681, 0.6077], ["N", 0.1684, 0.6685, 0.5983], ["N", 0.3333, 0.0005, 0.5975], ["N", 0.1687, 0.1645, 0.5962], ["N", 0.3362, 0.5024, 0.5972], ["N", 0.5015, 0.8367, 0.5967], ["N", 0.5025, 0.3366, 0.5985], ["N", 0.669, 0.6641, 0.5968], ["N", 0.8357, 0.9992, 0.5966], ["N", 0.6659, 0.167, 0.5973], ["N", 0.8355, 0.5017, 0.5975], ["N", 0.0042, 0.8352, 0.5971], ["N", 0.0041, 0.3355, 0.5955], ["Ga", 0.167, 0.6676, 0.5551], ["Ga", 0.3329, 0.9998, 0.5552], ["Ga", 0.1669, 0.1657, 0.5543], ["Ga", 0.3342, 0.5006, 0.5547], ["Ga", 0.5001, 0.8343, 0.5545], ["Ga", 0.5, 0.3338, 0.5551], ["Ga", 0.6671, 0.6657, 0.5545], ["Ga", 0.8341, 0.9994, 0.5541], ["Ga", 0.6654, 0.1662, 0.5546], ["Ga", 0.8336, 0.5005, 0.5548], ["Ga", 0.0011, 0.8337, 0.5549], ["Ga", 0.001, 0.3341, 0.5537], ["N", 0.0, 0.5, 0.5406], ["N", 0.1667, 0.8333, 0.5406], ["N", 0.0, 0.0, 0.5406], ["N", 0.1667, 0.3333, 0.5406], ["N", 0.3333, 0.6667, 0.5406], ["N", 0.3333, 0.1667, 0.5406], ["N", 0.5, 0.5, 0.5406], ["N", 0.6667, 0.8333, 0.5406], ["N", 0.5, 0.0, 0.5406], ["N", 0.6667, 0.3333, 0.5406], ["N", 0.8333, 0.6667, 0.5406], ["N", 0.8333, 0.1667, 0.5406], ["Ga", 0.0, 0.5, 0.4979], ["Ga", 0.1667, 0.8333, 0.4979], ["Ga", 0.0, 0.0, 0.4979], ["Ga", 0.1667, 0.3333, 0.4979], ["Ga", 0.3333, 0.6667, 0.4979], ["Ga", 0.3333, 0.1667, 0.4979], ["Ga", 0.5, 0.5, 0.4979], ["Ga", 0.6667, 0.8333, 0.4979], ["Ga", 0.5, 0.0, 0.4979], ["Ga", 0.6667, 0.3333, 0.4979], ["Ga", 0.8333, 0.6667, 0.4979], ["Ga", 0.8333, 0.1667, 0.4979], ["N", 0.1667, 0.6667, 0.484], ["N", 0.3333, 1.0, 0.484], ["N", 0.1667, 0.1667, 0.484], ["N", 0.3333, 0.5, 0.484], ["N", 0.5, 0.8333, 0.484], ["N", 0.5, 0.3333, 0.484], ["N", 0.6667, 0.6667, 0.484], ["N", 0.8333, 1.0, 0.484], ["N", 0.6667, 0.1667, 0.484], ["N", 0.8333, 0.5, 0.484], ["N", 0.0, 0.8333, 0.484], ["N", 1.0, 0.3333, 0.484], ["Ga", 0.1667, 0.6667, 0.4414], ["Ga", 0.3333, 1.0, 0.4414], ["Ga", 0.1667, 0.1667, 0.4414], ["Ga", 0.3333, 0.5, 0.4414], ["Ga", 0.5, 0.8333, 0.4414], ["Ga", 0.5, 0.3333, 0.4414], ["Ga", 0.6667, 0.6667, 0.4414], ["Ga", 0.8333, 1.0, 0.4414], ["Ga", 0.6667, 0.1667, 0.4414], ["Ga", 0.8333, 0.5, 0.4414], ["Ga", 0.0, 0.8333, 0.4414], ["Ga", 1.0, 0.3333, 0.4414], ["N", 0.0, 0.5, 0.4274], ["N", 0.1667, 0.8333, 0.4274], ["N", 0.0, 0.0, 0.4274], ["N", 0.1667, 0.3333, 0.4274], ["N", 0.3333, 0.6667, 0.4274], ["N", 0.3333, 0.1667, 0.4274], ["N", 0.5, 0.5, 0.4274], ["N", 0.6667, 0.8333, 0.4274], ["N", 0.5, 0.0, 0.4274], ["N", 0.6667, 0.3333, 0.4274], ["N", 0.8333, 0.6667, 0.4274], ["N", 0.8333, 0.1667, 0.4274], ["Ga", 0.0, 0.5, 0.3848], ["Ga", 0.1667, 0.8333, 0.3848], ["Ga", 0.0, 0.0, 0.3848], ["Ga", 0.1667, 0.3333, 0.3848], ["Ga", 0.3333, 0.6667, 0.3848], ["Ga", 0.3333, 0.1667, 0.3848], ["Ga", 0.5, 0.5, 0.3848], ["Ga", 0.6667, 0.8333, 0.3848], ["Ga", 0.5, 0.0, 0.3848], ["Ga", 0.6667, 0.3333, 0.3848], ["Ga", 0.8333, 0.6667, 0.3848], ["Ga", 0.8333, 0.1667, 0.3848], ["N", 0.1667, 0.6667, 0.3709], ["N", 0.3333, 1.0, 0.3709], ["N", 0.1667, 0.1667, 0.3709], ["N", 0.3333, 0.5, 0.3709], ["N", 0.5, 0.8333, 0.3709], ["N", 0.5, 0.3333, 0.3709], ["N", 0.6667, 0.6667, 0.3709], ["N", 0.8333, 1.0, 0.3709], ["N", 0.6667, 0.1667, 0.3709], ["N", 0.8333, 0.5, 0.3709], ["N", 0.0, 0.8333, 0.3709], ["N", 1.0, 0.3333, 0.3709], ["H", 0.3333, 1.0, 0.3486], ["H", 0.1667, 0.1667, 0.3486], ["H", 0.3333, 0.5, 0.3486], ["H", 0.5, 0.8333, 0.3486], ["H", 0.6667, 0.6667, 0.3486], ["H", 0.6667, 0.1667, 0.3486], ["H", 0.8333, 0.5, 0.3486], ["H", 0.0, 0.8333, 0.3486], ["H", 1.0, 0.3333, 0.3486], ["Ga", 1.0, 0.5001, 0.0016], ["Ga", 0.1675, 0.8329, 0.0014], ["Ga", 0.9963, 0.9999, 0.0005], ["Ga", 0.1644, 0.331, 0.999], ["Ga", 0.3328, 0.6666, 0.0002], ["Ga", 0.3346, 0.1645, 0.0004], ["Ga", 0.4998, 0.5007, 0.0014], ["Ga", 0.6645, 0.8333, 0.0007], ["Ga", 0.4974, 0.9971, 0.0003], ["Ga", 0.6643, 0.3315, 0.002], ["Ga", 0.8304, 0.6657, 0.9992], ["Ga", 0.8299, 0.1629, 0.0006], ["N", 0.1672, 0.6664, 0.0151], ["N", 0.3327, 0.9987, 0.0151], ["N", 0.1668, 0.1664, 0.0132], ["N", 0.3296, 0.4971, 0.0132], ["N", 0.4972, 0.8315, 0.0148], ["N", 0.4979, 0.3328, 0.0148], ["N", 0.6668, 0.6675, 0.0143], ["N", 0.831, 0.9984, 0.015], ["N", 0.6648, 0.1649, 0.0138], ["N", 0.8325, 0.5007, 0.014], ["N", 0.9975, 0.8321, 0.013], ["N", 0.9989, 0.3313, 0.0136], ["Ga", 0.1674, 0.667, 0.057], ["Ga", 0.3336, 0.9999, 0.0569], ["Ga", 0.1671, 0.1669, 0.0562], ["Ga", 0.3325, 0.4996, 0.0563], ["Ga", 0.4996, 0.8331, 0.0567], ["Ga", 0.4994, 0.333, 0.0569], ["Ga", 0.6672, 0.6672, 0.0566], ["Ga", 0.8329, 0.9996, 0.0569], ["Ga", 0.6664, 0.166, 0.0566], ["Ga", 0.8336, 0.5008, 0.0566], ["Ga", 0.9995, 0.833, 0.0562], ["Ga", 0.0002, 0.333, 0.0564], ["N", 0.0, 0.5, 0.0705], ["N", 0.1667, 0.8333, 0.0705], ["N", 0.0, 0.0, 0.0705], ["N", 0.1667, 0.3333, 0.0705], ["N", 0.3333, 0.6667, 0.0705], ["N", 0.3333, 0.1667, 0.0705], ["N", 0.5, 0.5, 0.0705], ["N", 0.6667, 0.8333, 0.0705], ["N", 0.5, 0.0, 0.0705], ["N", 0.6667, 0.3333, 0.0705], ["N", 0.8333, 0.6667, 0.0705], ["N", 0.8333, 0.1667, 0.0705], ["Ga", 0.0, 0.5, 0.1131], ["Ga", 0.1667, 0.8333, 0.1131], ["Ga", 0.0, 0.0, 0.1131], ["Ga", 0.1667, 0.3333, 0.1131], ["Ga", 0.3333, 0.6667, 0.1131], ["Ga", 0.3333, 0.1667, 0.1131], ["Ga", 0.5, 0.5, 0.1131], ["Ga", 0.6667, 0.8333, 0.1131], ["Ga", 0.5, 0.0, 0.1131], ["Ga", 0.6667, 0.3333, 0.1131], ["Ga", 0.8333, 0.6667, 0.1131], ["Ga", 0.8333, 0.1667, 0.1131], ["N", 0.1667, 0.6667, 0.1271], ["N", 0.3333, 1.0, 0.1271], ["N", 0.1667, 0.1667, 0.1271], ["N", 0.3333, 0.5, 0.1271], ["N", 0.5, 0.8333, 0.1271], ["N", 0.5, 0.3333, 0.1271], ["N", 0.6667, 0.6667, 0.1271], ["N", 0.8333, 1.0, 0.1271], ["N", 0.6667, 0.1667, 0.1271], ["N", 0.8333, 0.5, 0.1271], ["N", 0.0, 0.8333, 0.1271], ["N", 1.0, 0.3333, 0.1271], ["Ga", 0.1667, 0.6667, 0.1697], ["Ga", 0.3333, 1.0, 0.1697], ["Ga", 0.1667, 0.1667, 0.1697], ["Ga", 0.3333, 0.5, 0.1697], ["Ga", 0.5, 0.8333, 0.1697], ["Ga", 0.5, 0.3333, 0.1697], ["Ga", 0.6667, 0.6667, 0.1697], ["Ga", 0.8333, 1.0, 0.1697], ["Ga", 0.6667, 0.1667, 0.1697], ["Ga", 0.8333, 0.5, 0.1697], ["Ga", 0.0, 0.8333, 0.1697], ["Ga", 1.0, 0.3333, 0.1697], ["N", 0.0, 0.5, 0.1836], ["N", 0.1667, 0.8333, 0.1836], ["N", 0.0, 0.0, 0.1836], ["N", 0.1667, 0.3333, 0.1836], ["N", 0.3333, 0.6667, 0.1836], ["N", 0.3333, 0.1667, 0.1836], ["N", 0.5, 0.5, 0.1836], ["N", 0.6667, 0.8333, 0.1836], ["N", 0.5, 0.0, 0.1836], ["N", 0.6667, 0.3333, 0.1836], ["N", 0.8333, 0.6667, 0.1836], ["N", 0.8333, 0.1667, 0.1836], ["Ga", 0.0, 0.5, 0.2263], ["Ga", 0.1667, 0.8333, 0.2263], ["Ga", 0.0, 0.0, 0.2263], ["Ga", 0.1667, 0.3333, 0.2263], ["Ga", 0.3333, 0.6667, 0.2263], ["Ga", 0.3333, 0.1667, 0.2263], ["Ga", 0.5, 0.5, 0.2263], ["Ga", 0.6667, 0.8333, 0.2263], ["Ga", 0.5, 0.0, 0.2263], ["Ga", 0.6667, 0.3333, 0.2263], ["Ga", 0.8333, 0.6667, 0.2263], ["Ga", 0.8333, 0.1667, 0.2263], ["N", 0.1667, 0.6667, 0.2402], ["N", 0.3333, 1.0, 0.2402], ["N", 0.1667, 0.1667, 0.2402], ["N", 0.3333, 0.5, 0.2402], ["N", 0.5, 0.8333, 0.2402], ["N", 0.5, 0.3333, 0.2402], ["N", 0.6667, 0.6667, 0.2402], ["N", 0.8333, 1.0, 0.2402], ["N", 0.6667, 0.1667, 0.2402], ["N", 0.8333, 0.5, 0.2402], ["N", 0.0, 0.8333, 0.2402], ["N", 1.0, 0.3333, 0.2402], ["H", 0.3333, 1.0, 0.2624], ["H", 0.1667, 0.1667, 0.2624], ["H", 0.3333, 0.5, 0.2624], ["H", 0.5, 0.8333, 0.2624], ["H", 0.6667, 0.6667, 0.2624], ["H", 0.6667, 0.1667, 0.2624], ["H", 0.8333, 0.5, 0.2624], ["H", 0.0, 0.8333, 0.2624], ["H", 1.0, 0.3333, 0.2624], ["Sm", 0.7325, 0.9232, 0.7918], ["O", 0.8729, 0.6984, 0.6509], ["O", 0.8524, 0.7928, 0.8876], ["O", 0.9646, 0.7051, 0.7092], ["O", 0.9489, 0.2714, 0.9065], ["Sm", 0.0071, 0.6695, 0.7944], ["O", 0.0471, 0.6968, 0.9122], ["O", 0.7857, 0.8026, 0.8226], ["O", 0.7433, 0.4754, 0.9054], ["Ta", 0.0039, 0.8216, 0.6781], ["O", 0.1958, 0.987, 0.9149], ["O", 0.0042, 0.0014, 0.6524], ["O", 0.1729, 0.143, 0.7458], ["O", 0.7877, 0.1715, 0.8036], ["Ta", 0.4198, 0.7867, 0.8232], ["O", 0.0221, 0.0766, 0.9064], ["O", 0.39, 0.6005, 0.7096], ["O", 0.233, 0.7898, 0.8137], ["O", 0.6056, 0.8383, 0.6972], ["O", 0.359, 0.1179, 0.7863], ["O", 0.4845, 0.8595, 0.7832], ["O", 0.3146, 0.3109, 0.6996], ["O", 0.4802, 0.1639, 0.7009], ["Ta", 0.6576, 0.4839, 0.9401], ["O", 0.6965, 0.2959, 0.756], ["O", 0.9853, 0.0097, 0.9604], ["O", 0.6399, 0.9813, 0.9083], ["O", 0.497, 0.687, 0.9119], ["Ta", 0.2744, 0.9888, 0.8183], ["Sm", 0.1569, 0.7389, 0.8702], ["Ta", 0.797, 0.2368, 0.7347], ["Ta", 0.0758, 0.3919, 0.8789], ["O", 0.2086, 0.953, 0.8576], ["Sm", 0.5652, 0.1141, 0.7827], ["O", 0.0048, 0.4662, 0.7969], ["Ta", 0.9807, 0.2906, 0.7989], ["O", 0.0436, 0.5181, 0.8606], ["O", 0.8416, 0.1746, 0.6476], ["Sm", 0.1816, 0.3304, 0.7323], ["O", 0.4924, 0.3966, 0.9128], ["Sm", 0.2128, 0.1292, 0.8795], ["O", 0.3401, 0.1777, 0.6522], ["Sm", 0.3018, 0.3794, 0.8312], ["O", 0.474, 0.14, 0.9025], ["O", 0.7483, 0.1479, 0.6968], ["Sm", 0.9761, 0.8509, 0.9277], ["O", 0.6517, 0.5518, 0.7128], ["Sm", 0.4922, 0.8117, 0.735], ["O", 0.9603, 0.6912, 0.8399], ["Ta", 0.16, 0.6648, 0.9383], ["Ta", 0.8073, 0.7055, 0.8521], ["O", 0.8746, 0.8649, 0.7024], ["O", 0.3775, 0.813, 0.8621], ["O", 0.8594, 0.66, 0.764], ["O", 0.0274, 0.5276, 0.9622], ["Sm", 0.8066, 0.9946, 0.6781], ["Ta", 0.3573, 0.9984, 0.6828], ["O", 0.6099, 0.8999, 0.8339], ["Ta", 0.3647, 0.0263, 0.9336], ["O", 0.3554, 0.1458, 0.9614], ["O", 0.6508, 0.5228, 0.8536], ["Sm", 0.5257, 0.3653, 0.6846], ["Ta", 0.1355, 0.1036, 0.7841], ["O", 0.4851, 0.9825, 0.9602], ["O", 0.1718, 0.3024, 0.6479], ["O", 0.6942, 0.7836, 0.7526], ["O", 0.0626, 0.305, 0.8388], ["O", 0.8092, 0.6577, 0.9576], ["O", 0.1735, 0.8289, 0.9611], ["Ta", 0.8327, 0.3216, 0.6696], ["O", 0.4136, 0.2885, 0.8581], ["O", 0.3296, 0.6642, 0.9593], ["O", 0.3637, 0.8816, 0.7107], ["O", 0.9839, 0.4632, 0.6501], ["O", 0.1013, 0.9139, 0.7922], ["O", 0.8776, 0.3996, 0.7074], ["O", 0.9711, 0.2856, 0.7535], ["O", 0.4618, 0.03, 0.826], ["O", 0.1765, 0.0039, 0.6927], ["Ta", 0.9887, 0.1692, 0.9378], ["O", 0.8442, 0.1551, 0.9609], ["Ta", 0.7917, 0.7064, 0.7311], ["O", 0.1821, 0.5405, 0.9093], ["O", 0.6632, 0.3493, 0.9619], ["Ta", 0.4917, 0.6729, 0.6738], ["O", 0.2405, 0.3679, 0.8811], ["O", 0.6847, 0.3404, 0.6531], ["O", 0.669, 0.2617, 0.8618], ["O", 0.51, 0.5051, 0.9613], ["Sm", 0.3534, 0.4851, 0.926], ["Ta", 0.588, 0.3564, 0.8776], ["O", 0.5084, 0.5227, 0.6539], ["O", 0.3589, 0.6782, 0.6509], ["O", 0.645, 0.8414, 0.9617], ["Ta", 0.1723, 0.1761, 0.6746], ["O", 0.6612, 0.8157, 0.6485], ["O", 0.2037, 0.1389, 0.8259], ["O", 0.1685, 0.8433, 0.654], ["O", 0.4717, 0.9984, 0.6519], ["O", 0.38, 0.6027, 0.8228], ["O", 0.9559, 0.076, 0.7897], ["Sm", 0.5766, 0.0358, 0.8685], ["O", 0.1867, 0.3185, 0.7871], ["Ta", 0.5243, 0.8409, 0.933], ["O", 0.678, 0.0471, 0.7502], ["O", 0.1547, 0.3126, 0.9562], ["O", 0.3376, 0.8377, 0.9186], ["O", 0.0361, 0.184, 0.6992]]}, "structure_after_r2scan": {"lattice_angstrom": [[9.567, 5.524, 0.0], [-9.567, 5.524, 0.0], [0.0, 0.0, 45.917]], "sites_fractional": [["Ga", 0.005, 0.5019, 0.6093], ["Ga", 0.1692, 0.8367, 0.6127], ["Ga", 0.0032, 0.0018, 0.6108], ["Ga", 0.1684, 0.3328, 0.6085], ["Ga", 0.3369, 0.67, 0.611], ["Ga", 0.3348, 0.1675, 0.6116], ["Ga", 0.5022, 0.5047, 0.612], ["Ga", 0.6665, 0.8312, 0.6093], ["Ga", 0.4984, 0.0005, 0.6121], ["Ga", 0.6699, 0.3366, 0.6097], ["Ga", 0.8382, 0.6717, 0.6113], ["Ga", 0.8374, 0.17, 0.6068], ["N", 0.1708, 0.6712, 0.5978], ["N", 0.3336, 0.0014, 0.5971], ["N", 0.1691, 0.165, 0.5959], ["N", 0.3364, 0.503, 0.597], ["N", 0.5015, 0.8368, 0.5967], ["N", 0.5023, 0.3371, 0.5982], ["N", 0.6696, 0.6652, 0.5966], ["N", 0.8354, 0.9998, 0.5967], ["N", 0.6655, 0.1676, 0.5968], ["N", 0.8368, 0.5037, 0.597], ["N", 0.0043, 0.8364, 0.5969], ["N", 0.0049, 0.3367, 0.5948], ["Ga", 0.1678, 0.6683, 0.5549], ["Ga", 0.3329, 1.0, 0.555], ["Ga", 0.167, 0.1656, 0.5542], ["Ga", 0.3343, 0.501, 0.5546], ["Ga", 0.5, 0.8343, 0.5546], ["Ga", 0.4997, 0.3339, 0.5551], ["Ga", 0.6671, 0.6659, 0.5545], ["Ga", 0.834, 0.9993, 0.5542], ["Ga", 0.6651, 0.1661, 0.5543], ["Ga", 0.8337, 0.5011, 0.5545], ["Ga", 0.0011, 0.834, 0.5548], ["Ga", 0.0013, 0.3343, 0.5533], ["N", 0.0, 0.5, 0.5406], ["N", 0.1667, 0.8333, 0.5406], ["N", 0.0, 0.0, 0.5406], ["N", 0.1667, 0.3333, 0.5406], ["N", 0.3333, 0.6667, 0.5406], ["N", 0.3333, 0.1667, 0.5406], ["N", 0.5, 0.5, 0.5406], ["N", 0.6667, 0.8333, 0.5406], ["N", 0.5, 0.0, 0.5406], ["N", 0.6667, 0.3333, 0.5406], ["N", 0.8333, 0.6667, 0.5406], ["N", 0.8333, 0.1667, 0.5406], ["Ga", 0.0, 0.5, 0.4979], ["Ga", 0.1667, 0.8333, 0.4979], ["Ga", 0.0, 0.0, 0.4979], ["Ga", 0.1667, 0.3333, 0.4979], ["Ga", 0.3333, 0.6667, 0.4979], ["Ga", 0.3333, 0.1667, 0.4979], ["Ga", 0.5, 0.5, 0.4979], ["Ga", 0.6667, 0.8333, 0.4979], ["Ga", 0.5, 0.0, 0.4979], ["Ga", 0.6667, 0.3333, 0.4979], ["Ga", 0.8333, 0.6667, 0.4979], ["Ga", 0.8333, 0.1667, 0.4979], ["N", 0.1667, 0.6667, 0.484], ["N", 0.3333, 1.0, 0.484], ["N", 0.1667, 0.1667, 0.484], ["N", 0.3333, 0.5, 0.484], ["N", 0.5, 0.8333, 0.484], ["N", 0.5, 0.3333, 0.484], ["N", 0.6667, 0.6667, 0.484], ["N", 0.8333, 1.0, 0.484], ["N", 0.6667, 0.1667, 0.484], ["N", 0.8333, 0.5, 0.484], ["N", 0.0, 0.8333, 0.484], ["N", 1.0, 0.3333, 0.484], ["Ga", 0.1667, 0.6667, 0.4414], ["Ga", 0.3333, 1.0, 0.4414], ["Ga", 0.1667, 0.1667, 0.4414], ["Ga", 0.3333, 0.5, 0.4414], ["Ga", 0.5, 0.8333, 0.4414], ["Ga", 0.5, 0.3333, 0.4414], ["Ga", 0.6667, 0.6667, 0.4414], ["Ga", 0.8333, 1.0, 0.4414], ["Ga", 0.6667, 0.1667, 0.4414], ["Ga", 0.8333, 0.5, 0.4414], ["Ga", 0.0, 0.8333, 0.4414], ["Ga", 1.0, 0.3333, 0.4414], ["N", 0.0, 0.5, 0.4274], ["N", 0.1667, 0.8333, 0.4274], ["N", 0.0, 0.0, 0.4274], ["N", 0.1667, 0.3333, 0.4274], ["N", 0.3333, 0.6667, 0.4274], ["N", 0.3333, 0.1667, 0.4274], ["N", 0.5, 0.5, 0.4274], ["N", 0.6667, 0.8333, 0.4274], ["N", 0.5, 0.0, 0.4274], ["N", 0.6667, 0.3333, 0.4274], ["N", 0.8333, 0.6667, 0.4274], ["N", 0.8333, 0.1667, 0.4274], ["Ga", 0.0, 0.5, 0.3848], ["Ga", 0.1667, 0.8333, 0.3848], ["Ga", 0.0, 0.0, 0.3848], ["Ga", 0.1667, 0.3333, 0.3848], ["Ga", 0.3333, 0.6667, 0.3848], ["Ga", 0.3333, 0.1667, 0.3848], ["Ga", 0.5, 0.5, 0.3848], ["Ga", 0.6667, 0.8333, 0.3848], ["Ga", 0.5, 0.0, 0.3848], ["Ga", 0.6667, 0.3333, 0.3848], ["Ga", 0.8333, 0.6667, 0.3848], ["Ga", 0.8333, 0.1667, 0.3848], ["N", 0.1667, 0.6667, 0.3709], ["N", 0.3333, 1.0, 0.3709], ["N", 0.1667, 0.1667, 0.3709], ["N", 0.3333, 0.5, 0.3709], ["N", 0.5, 0.8333, 0.3709], ["N", 0.5, 0.3333, 0.3709], ["N", 0.6667, 0.6667, 0.3709], ["N", 0.8333, 1.0, 0.3709], ["N", 0.6667, 0.1667, 0.3709], ["N", 0.8333, 0.5, 0.3709], ["N", 0.0, 0.8333, 0.3709], ["N", 1.0, 0.3333, 0.3709], ["H", 0.3333, 1.0, 0.3486], ["H", 0.1667, 0.1667, 0.3486], ["H", 0.3333, 0.5, 0.3486], ["H", 0.5, 0.8333, 0.3486], ["H", 0.6667, 0.6667, 0.3486], ["H", 0.6667, 0.1667, 0.3486], ["H", 0.8333, 0.5, 0.3486], ["H", 0.0, 0.8333, 0.3486], ["H", 1.0, 0.3333, 0.3486], ["Ga", 0.9984, 0.4982, 0.0026], ["Ga", 0.1669, 0.8314, 0.0016], ["Ga", 0.9944, 0.9996, 0.0001], ["Ga", 0.1619, 0.3296, 0.9999], ["Ga", 0.3321, 0.665, 0.0003], ["Ga", 0.3318, 0.1618, 0.9999], ["Ga", 0.4991, 0.4994, 0.0022], ["Ga", 0.6632, 0.8318, 0.0006], ["Ga", 0.4964, 0.9947, 0.0003], ["Ga", 0.6651, 0.331, 0.0005], ["Ga", 0.8294, 0.6648, 0.0006], ["Ga", 0.8289, 0.1624, 0.0001], ["N", 0.1668, 0.6652, 0.0154], ["N", 0.3325, 0.9979, 0.015], ["N", 0.1654, 0.1648, 0.0133], ["N", 0.3291, 0.4954, 0.0136], ["N", 0.4966, 0.8302, 0.0149], ["N", 0.4976, 0.3301, 0.0141], ["N", 0.6652, 0.6666, 0.0149], ["N", 0.8291, 0.9976, 0.0148], ["N", 0.6633, 0.1642, 0.0134], ["N", 0.8306, 0.4988, 0.0145], ["N", 0.9976, 0.8326, 0.0132], ["N", 0.997, 0.3294, 0.0143], ["Ga", 0.1675, 0.6671, 0.0571], ["Ga", 0.3337, 1.0, 0.0568], ["Ga", 0.1668, 0.1665, 0.0561], ["Ga", 0.3323, 0.4995, 0.0565], ["Ga", 0.4995, 0.8331, 0.0568], ["Ga", 0.4995, 0.3324, 0.0565], ["Ga", 0.6669, 0.6674, 0.0569], ["Ga", 0.8326, 0.9996, 0.0567], ["Ga", 0.6662, 0.1661, 0.0563], ["Ga", 0.8328, 0.5, 0.0568], ["Ga", 0.9996, 0.8334, 0.0563], ["Ga", 0.9997, 0.3324, 0.0567], ["N", 0.0, 0.5, 0.0705], ["N", 0.1667, 0.8333, 0.0705], ["N", 0.0, 0.0, 0.0705], ["N", 0.1667, 0.3333, 0.0705], ["N", 0.3333, 0.6667, 0.0705], ["N", 0.3333, 0.1667, 0.0705], ["N", 0.5, 0.5, 0.0705], ["N", 0.6667, 0.8333, 0.0705], ["N", 0.5, 0.0, 0.0705], ["N", 0.6667, 0.3333, 0.0705], ["N", 0.8333, 0.6667, 0.0705], ["N", 0.8333, 0.1667, 0.0705], ["Ga", 0.0, 0.5, 0.1131], ["Ga", 0.1667, 0.8333, 0.1131], ["Ga", 0.0, 0.0, 0.1131], ["Ga", 0.1667, 0.3333, 0.1131], ["Ga", 0.3333, 0.6667, 0.1131], ["Ga", 0.3333, 0.1667, 0.1131], ["Ga", 0.5, 0.5, 0.1131], ["Ga", 0.6667, 0.8333, 0.1131], ["Ga", 0.5, 0.0, 0.1131], ["Ga", 0.6667, 0.3333, 0.1131], ["Ga", 0.8333, 0.6667, 0.1131], ["Ga", 0.8333, 0.1667, 0.1131], ["N", 0.1667, 0.6667, 0.1271], ["N", 0.3333, 1.0, 0.1271], ["N", 0.1667, 0.1667, 0.1271], ["N", 0.3333, 0.5, 0.1271], ["N", 0.5, 0.8333, 0.1271], ["N", 0.5, 0.3333, 0.1271], ["N", 0.6667, 0.6667, 0.1271], ["N", 0.8333, 1.0, 0.1271], ["N", 0.6667, 0.1667, 0.1271], ["N", 0.8333, 0.5, 0.1271], ["N", 0.0, 0.8333, 0.1271], ["N", 1.0, 0.3333, 0.1271], ["Ga", 0.1667, 0.6667, 0.1697], ["Ga", 0.3333, 1.0, 0.1697], ["Ga", 0.1667, 0.1667, 0.1697], ["Ga", 0.3333, 0.5, 0.1697], ["Ga", 0.5, 0.8333, 0.1697], ["Ga", 0.5, 0.3333, 0.1697], ["Ga", 0.6667, 0.6667, 0.1697], ["Ga", 0.8333, 1.0, 0.1697], ["Ga", 0.6667, 0.1667, 0.1697], ["Ga", 0.8333, 0.5, 0.1697], ["Ga", 0.0, 0.8333, 0.1697], ["Ga", 1.0, 0.3333, 0.1697], ["N", 0.0, 0.5, 0.1836], ["N", 0.1667, 0.8333, 0.1836], ["N", 0.0, 0.0, 0.1836], ["N", 0.1667, 0.3333, 0.1836], ["N", 0.3333, 0.6667, 0.1836], ["N", 0.3333, 0.1667, 0.1836], ["N", 0.5, 0.5, 0.1836], ["N", 0.6667, 0.8333, 0.1836], ["N", 0.5, 0.0, 0.1836], ["N", 0.6667, 0.3333, 0.1836], ["N", 0.8333, 0.6667, 0.1836], ["N", 0.8333, 0.1667, 0.1836], ["Ga", 0.0, 0.5, 0.2263], ["Ga", 0.1667, 0.8333, 0.2263], ["Ga", 0.0, 0.0, 0.2263], ["Ga", 0.1667, 0.3333, 0.2263], ["Ga", 0.3333, 0.6667, 0.2263], ["Ga", 0.3333, 0.1667, 0.2263], ["Ga", 0.5, 0.5, 0.2263], ["Ga", 0.6667, 0.8333, 0.2263], ["Ga", 0.5, 0.0, 0.2263], ["Ga", 0.6667, 0.3333, 0.2263], ["Ga", 0.8333, 0.6667, 0.2263], ["Ga", 0.8333, 0.1667, 0.2263], ["N", 0.1667, 0.6667, 0.2402], ["N", 0.3333, 1.0, 0.2402], ["N", 0.1667, 0.1667, 0.2402], ["N", 0.3333, 0.5, 0.2402], ["N", 0.5, 0.8333, 0.2402], ["N", 0.5, 0.3333, 0.2402], ["N", 0.6667, 0.6667, 0.2402], ["N", 0.8333, 1.0, 0.2402], ["N", 0.6667, 0.1667, 0.2402], ["N", 0.8333, 0.5, 0.2402], ["N", 0.0, 0.8333, 0.2402], ["N", 1.0, 0.3333, 0.2402], ["H", 0.3333, 1.0, 0.2624], ["H", 0.1667, 0.1667, 0.2624], ["H", 0.3333, 0.5, 0.2624], ["H", 0.5, 0.8333, 0.2624], ["H", 0.6667, 0.6667, 0.2624], ["H", 0.6667, 0.1667, 0.2624], ["H", 0.8333, 0.5, 0.2624], ["H", 0.0, 0.8333, 0.2624], ["H", 1.0, 0.3333, 0.2624], ["Sm", 0.7484, 0.9597, 0.7893], ["O", 0.8703, 0.701, 0.6506], ["O", 0.8705, 0.8405, 0.883], ["O", 0.9587, 0.7104, 0.7088], ["O", 0.9432, 0.2654, 0.9044], ["Sm", 0.0214, 0.6982, 0.7919], ["O", 0.0365, 0.6821, 0.9138], ["O", 0.8203, 0.8417, 0.8179], ["O", 0.7489, 0.5507, 0.9047], ["Ta", 0.0026, 0.8264, 0.6775], ["O", 0.1834, 0.9564, 0.9124], ["O", 0.0041, 0.003, 0.652], ["O", 0.2121, 0.1915, 0.7446], ["O", 0.8072, 0.2072, 0.8028], ["Ta", 0.4351, 0.8219, 0.8232], ["O", 0.0518, 0.1007, 0.9086], ["O", 0.3817, 0.602, 0.7101], ["O", 0.2501, 0.8228, 0.8134], ["O", 0.599, 0.8404, 0.6972], ["O", 0.3744, 0.1517, 0.7852], ["O", 0.4948, 0.8992, 0.7832], ["O", 0.3202, 0.3244, 0.696], ["O", 0.4773, 0.161, 0.701], ["Ta", 0.6554, 0.4893, 0.941], ["O", 0.7096, 0.3291, 0.7529], ["O", 0.9772, 0.0108, 0.9603], ["O", 0.6402, 0.9785, 0.9094], ["O", 0.501, 0.6842, 0.9111], ["Ta", 0.2866, 0.0209, 0.8172], ["Sm", 0.1676, 0.7674, 0.8718], ["Ta", 0.8105, 0.265, 0.7334], ["Ta", 0.077, 0.3951, 0.8781], ["O", 0.2044, 0.9764, 0.8549], ["Sm", 0.582, 0.1501, 0.7826], ["O", 0.0315, 0.4985, 0.7955], ["Ta", 0.0018, 0.3205, 0.797], ["O", 0.0602, 0.5347, 0.8625], ["O", 0.8449, 0.1852, 0.6463], ["Sm", 0.202, 0.3752, 0.7289], ["O", 0.4934, 0.3873, 0.9117], ["Sm", 0.2511, 0.154, 0.8835], ["O", 0.337, 0.1722, 0.6519], ["Sm", 0.3209, 0.412, 0.8304], ["O", 0.4515, 0.1115, 0.9034], ["O", 0.7552, 0.1696, 0.6961], ["Sm", 0.9587, 0.8431, 0.9263], ["O", 0.642, 0.576, 0.7109], ["Sm", 0.4796, 0.8184, 0.7353], ["O", 0.9676, 0.7066, 0.8392], ["Ta", 0.1505, 0.6525, 0.9389], ["Ta", 0.8269, 0.7452, 0.8486], ["O", 0.8809, 0.8785, 0.7025], ["O", 0.3942, 0.8442, 0.8624], ["O", 0.8538, 0.6751, 0.7633], ["O", 0.0187, 0.5189, 0.9635], ["Sm", 0.8036, 0.0042, 0.6781], ["Ta", 0.3534, 0.0013, 0.6812], ["O", 0.6276, 0.9345, 0.8331], ["Ta", 0.3471, 0.0044, 0.935], ["O", 0.3383, 0.1344, 0.9605], ["O", 0.659, 0.5682, 0.8487], ["Sm", 0.5353, 0.3714, 0.6849], ["Ta", 0.1595, 0.1394, 0.7818], ["O", 0.4788, 0.9727, 0.9604], ["O", 0.1679, 0.3005, 0.6468], ["O", 0.6945, 0.8026, 0.7512], ["O", 0.0707, 0.3233, 0.8374], ["O", 0.8056, 0.6566, 0.9599], ["O", 0.1754, 0.8247, 0.9616], ["Ta", 0.8418, 0.3356, 0.6678], ["O", 0.4389, 0.3185, 0.8559], ["O", 0.3284, 0.6572, 0.9599], ["O", 0.3455, 0.8762, 0.7087], ["O", 0.9951, 0.4753, 0.6487], ["O", 0.1202, 0.9458, 0.7891], ["O", 0.8888, 0.4218, 0.7048], ["O", 0.9851, 0.3176, 0.7517], ["O", 0.4729, 0.0665, 0.8276], ["O", 0.1742, 0.0084, 0.6927], ["Ta", 0.9871, 0.1748, 0.9379], ["O", 0.8388, 0.1587, 0.9606], ["Ta", 0.7884, 0.7225, 0.7305], ["O", 0.1714, 0.525, 0.9123], ["O", 0.6699, 0.352, 0.96], ["Ta", 0.4932, 0.6724, 0.6741], ["O", 0.2485, 0.3836, 0.8799], ["O", 0.6901, 0.3474, 0.6514], ["O", 0.6887, 0.3103, 0.8667], ["O", 0.5104, 0.5032, 0.9619], ["Sm", 0.3466, 0.4814, 0.927], ["Ta", 0.6107, 0.4161, 0.8751], ["O", 0.5094, 0.5246, 0.6529], ["O", 0.3608, 0.6759, 0.651], ["O", 0.642, 0.8342, 0.9616], ["Ta", 0.1713, 0.1799, 0.6746], ["O", 0.6579, 0.8138, 0.6485], ["O", 0.2239, 0.171, 0.8235], ["O", 0.1673, 0.849, 0.6533], ["O", 0.4717, 0.9985, 0.6514], ["O", 0.3993, 0.6408, 0.8203], ["O", 0.9782, 0.1123, 0.7858], ["Sm", 0.5985, 0.0711, 0.8701], ["O", 0.2024, 0.353, 0.7858], ["Ta", 0.5216, 0.835, 0.9327], ["O", 0.6931, 0.0772, 0.7491], ["O", 0.1481, 0.3139, 0.9579], ["O", 0.329, 0.8191, 0.9191], ["O", 0.0402, 0.1954, 0.699]]}, "definitions": "The barrier for holes is the channel's valence edge less the insulator's, and that for electrons is the insulator's conduction edge less the channel's. By our own rule, the glass's valence edge passes over one filled level for every 20 anions, which in oxides usually puts it 0.2 to 0.7 eV under the highest, and with nitrogen can put it further. Its conduction edge passes over up to as many empty levels that are spread over fewer than ten atoms.", "run_times": ["r²SCAN and HSE06 on the channel's crystal in our DFT code (4 atoms): 11 s on 16 vCPUs (Intel Xeon).", "melt, quench and vibrations of the glass with PET-MAD, 6 runs (93 atoms): 1,441 to 2,507 s each on 4 vCPUs (AMD EPYC).", "r²SCAN relaxation of the glass in our DFT code, 6 runs (93 atoms): 214 to 911 s each on 16 vCPUs (Intel Xeon).", "levels of the glass in our DFT code, once with HSE06 and twice with dielectric-dependent PBE0, 6 runs (93 atoms): 222 to 548 s each on 16 vCPUs (AMD EPYC, Intel Xeon).", "melt and quench of the insulator on the channel with PET-MAD, 10 runs (276 atoms): 1,202 to 2,524 s each on 16 vCPUs (AMD EPYC).", "r²SCAN relaxation of the stack in our DFT code, 10 runs (366 atoms): 435 to 1,155 s each on 16 vCPUs (Intel Xeon)."]}